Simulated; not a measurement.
{"fragment": "C", "formula": "C", "face": "TiSi(210)", "about": "Part of a network of reactions for the thermal atomic layer deposition of TiSi on itself. The slab was cut from the crystal at rev-vdW-DF2's lattice (a = 6.520, b = 3.632, c = 4.994 Å), and is 8.2 Å thick, with its lowest 56% of atoms held and Si outermost. In rev-vdW-DF2 it had the lowest surface energy of 38 endings of 9 low-index faces that aren't polar, each in its smallest cell, at chemical potentials midway between those of the film's equilibria with its two neighbouring solids. In rev-vdW-DF2's tests of this slab with Cl, CO and an adatom, a finer k-mesh than the energies' moved an energy of adsorption by up to 0.005 eV (0.3%), a wider cell (where the site was the same) by 0.006 eV (0.4%), and more held layers by 0.03 eV (1.6%), where the percentages are of those energies' mean size.", "method": "Plane-wave PAW DFT. rev-vdW-DF2 made the structures and vibrations, from starts that learned potentials proposed, and r²SCAN+rVV10, optB88-vdW and RPBE are single points on those structures. optB88-vdW is close kin to rev-vdW-DF2, so their agreement shows little, and RPBE has no dispersion, so it binds large fragments too weakly. A star marks what is adsorbed. Each fragment is alone in its cell on a clean face, where a film that grows is crowded and rough. Energies are electronic, with no zero-point energy unless they say so. The slab is Ti32Si32, with its lowest 36 atoms held, in a cell of 0.97 nm² by 22.5 Å, with a dipole correction. Its k-mesh is 2×2 shifted for structures and 3×3 shifted for energies, which are extrapolated from a Gaussian smearing of 0.2 eV. Each energy had a search for lower electronic states. rev-vdW-DF2's also tested for a magnet, and the other methods have spin only where it found one. Free molecules and solids were relaxed in rev-vdW-DF2 too, in cells and meshes of their own, and each method has one cutoff for them and the slab. Atoms count as bonded within 1.22 times the sum of their covalent radii plus 0.1 Å, and hollows of different stacking aren't told apart. Wavenumbers are with the slab held still, so by the reduced mass the stretch of a bond to one of its atoms is too low, by up to about half where that atom is much the lighter.", "search": "The learned potential PET-MAD relaxed 32 starts, which were made by docking it at random sites. Another learned potential relaxed 48 more starts. DFT relaxed 5 of the proposed structures.", "known_errors": ["Against 9 binding energies of H, O and small molecules on Ru, Rh and Ir, derived from measurements, the mean absolute error was 0.33 eV (29% of the mean size) in rev-vdW-DF2, 0.49 (43%) in r²SCAN+rVV10, 0.33 (29%) in optB88-vdW and 0.29 (25%) in RPBE. In rev-vdW-DF2, all of them were too strong. RPBE's error is mostly that of NH₃ and two alkanes, which it binds too weakly or not at all. In rev-vdW-DF2, 7 differences between them of over 0.2 eV (0.61 on average) were 25% off, and 100% had the right sign. So rev-vdW-DF2 missed our pass mark (0.2 eV and 25%, with differences under 50% off and 85% right in sign). Trends between faces are barely tested. No measured case had a halogen, a precursor or a large ligand, or was on Mo or a compound.", "A random 75 early fragments were searched again, about three times as hard and from another seed. In rev-vdW-DF2 that found a state over 0.1 eV lower (3% of a mean formation energy) in 6 of them, by at most 0.8 eV. The larger ones among them had had about 50 to 65 starts on PET-MAD, where later ones have 112."], "formation_energy_eV": {"reaction": "CH4(g) → C* + 2 H2(g)", "rev-vdW-DF2": 2.16, "r²SCAN+rVV10": 2.46, "optB88-vdW": 2.09, "RPBE": 2.61, "range": "0.52 eV, 22% of their mean size (0.37 eV without RPBE)", "signs": "agree"}, "in_rev-vdW-DF2": {"bonded": "C to 1 Si and 4 Ti", "bonds_to_the_slab_Å": {"C1–Si(s)": [1.81], "C1–Ti(s)": [1.93, 2.22, 2.24, 2.35]}, "bader_charge_e": -2.01, "work_function_eV": {"clean": 4.59, "with_it": 4.5}, "d_band_centre_of_the_bonded_atoms_when_clean_eV": 1.04, "largest_move_of_a_slab_atom_Å": 1.02, "wavenumbers_cm-1": "305 398 859", "poses_and_their_eV_above_it_on_the_structures_mesh": [["C to 1 Si and 4 Ti", 0.0], ["C to 2 Si and 3 Ti", 0.03], ["C to 1 Si and 2 Ti", 0.27], ["C to 2 Si and 2 Ti", 0.27]], "structure_Å": "C1 0.00 0.00 -0.25; Ti(s) 0.64 -0.66 -2.41; Ti(s) -1.20 1.38 -0.89; Ti(s) -1.45 -1.68 -0.36; Ti(s) 1.86 1.23 -0.35; Si(s) 1.00 -1.22 0.65"}, "notes_on_the_results": {"doubts": ["It moves an atom of the slab by 1.02 Å, so it doesn't simply lie on the face as that was cut."]}, "run_times": ["a search for a fragment's poses with the learned potential PET-MAD (65 atoms): 51 s on 16 vCPUs (AMD EPYC).", "relaxations with a learned potential, and not DFT (65 atoms): 7 s on one shared H100.", "rev-vdW-DF2 relaxation of a slab, 6 runs (64 to 65 atoms): 28 to 108 s each on 16 vCPUs (AMD EPYC, Intel Xeon).", "rev-vdW-DF2 single point on a slab, with a search for lower electronic states, 4 runs (64 to 65 atoms): 15 to 281 s each on 16 vCPUs (AMD EPYC, Intel Xeon).", "r²SCAN+rVV10 single point on a slab, with a search for lower electronic states, 2 runs (64 to 65 atoms): 188 to 273 s each on 16 vCPUs (AMD EPYC, Intel Xeon).", "optB88-vdW single point on a slab, with a search for lower electronic states, 2 runs (64 to 65 atoms): 37 to 85 s each on 16 vCPUs (Intel Xeon).", "RPBE single point on a slab, with a search for lower electronic states, 2 runs (64 to 65 atoms): 29 to 58 s each on 16 vCPUs (AMD EPYC, Intel Xeon).", "rev-vdW-DF2 force constants of an adsorbate by finite differences in the DFT code (65 atoms): 79 s on 16 vCPUs (Intel Xeon)."]}